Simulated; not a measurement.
{"material": "P6₃/mmc Hf(10-11) on I4/m Nb₅Te₄(110)", "family": "joints between two conductors", "design": {"substrate": "Nb5Te4", "film": "Hf", "fit": 1}, "method": "One abrupt interface between two stoichiometric slabs in vacuum, at 0 K, with the film strained to the substrate. Indices are on the axes of each space group's standard setting. Each crystal was relaxed beforehand in r²SCAN+rVV10 in VASP. The learned potential PET-MAD ranked its faces and endings, and with D3 chose the arrangement, and but for magnetic metals and some other magnets set the film's thinning and inner displacements and each slab's far face, which DFT holds as they are. r²SCAN+rVV10 in our DFT code (PAW, 480 eV, dipole correction) relaxed up to 6 Å on each side of the interface, and the same atoms of each slab alone, for up to three pairs of endings. The values are those of the pair with the highest work of separation less the cost of its two cuts, which is the potential's less what the bare slabs gain in DFT.", "check_against_measurements": {"summary": "The works were compared with published values for 30 pairs. The 6 pairs of solid elements, whose values rest on estimated surface energies, were 0.27 J/m² off (root mean square), but the 24 of a metal on a carbide, nitride or boride, mostly measured as liquid drops and then raised by 28% (the median by which the solid metals' calculated surface energies exceed their liquids' measured surface tensions), were 1.3 J/m² too high on average, and their differences hardly beat predicting none (1.15 against 1.26 J/m²). The work functions of 41 faces, nearly all of elements, were 0.31 eV off, and 0.11 eV too low on average. Works between other compounds, and the distance, are unchecked. About a fifth of the library was added after this comparison: most of its magnets, ordered alloys and semimetals, every crystal of over 24 atoms, and those with Pr, Nd or a noble gas.", "properties": {"work of separation": {"bar": "missed, with an error in a change of 1.18 J/m², against a bar of 0.45 and 1.44 for predicting no change", "least_change_taken_as_resolved": "1.45 J/m²"}, "contact potential": {"bar": "missed, with an error in a change of 0.41 eV, against a bar of 0.30 and 0.82 for predicting no change", "least_change_taken_as_resolved": "0.45 eV"}}}, "warnings": ["Nothing tests how far the two crystals would react in time, or whether this interface could be grown. Other faces, endings or oxygen contents can give very different values."], "substrate": {"formula": "Nb5Te4", "space_group": "I4/m", "lattice_lengths_A": [10.336, 10.336, 3.685], "face": "(110)", "cells_in_the_ending": 1, "outer_planes_before_relaxing": "NbTe, Te at 0.9 Å, Nb at 2.0 Å, Nb at 2.5 Å", "on_the_relaxed_bare_face": "each element's outermost atom lies at a depth of 0.0 Å for Te and 0.7 Å for Nb", "bare_work_function_eV": 3.9}, "film": {"formula": "Hf", "space_group": "P6_3/mmc", "lattice_lengths_A": [3.183, 3.183, 5.022], "face": "(10-11)", "cells_in_the_ending": 1, "outer_planes_before_relaxing": "Hf, Hf at 0.4 Å, Hf at 2.4 Å, Hf at 2.8 Å", "note": "The lattice lengths are the unstrained crystal's, and the bare levels the strained film's.", "bare_work_function_eV": 4.15}, "fit": "3 cells of Hf(10-11) on 2 of Nb₅Te₄(110), with [01-1-1] along [001], in 53.9 Å² and 66 atoms; the film is strained by +2.8% and −4.2% in the plane and +0.3% along its normal", "values": {"work_of_separation_J_per_m2": 2.33, "shortest_distance_across_A": 2.88, "contact_potential_eV": 0.25}, "standard_errors": {}, "definitions": {"work_of_separation_J_per_m2": "The energy to part the interface into two relaxed slabs, with the film still strained.", "shortest_distance_across_A": "The shortest distance between an atom of the substrate and one of the film.", "contact_potential_eV": "The film's work function less the substrate's, on the bare faces that join."}, "search": ["the learned potential PET-MAD, with D3's dispersion, relaxed 32 placings, and has a work of separation of 2.78 J/m² for this one", "Nb₅Te₄ ends, before relaxing and in one cell of its face, in NbTe, Te at 0.9 Å, Nb at 2.0 Å, Nb at 2.5 Å", "Hf ends, before relaxing and in one cell of its face, in Hf, Hf at 0.4 Å, Hf at 2.4 Å, Hf at 2.8 Å"], "other_endings": [], "bonding": "shortest distance across 2.88 Å (Hf–Te, the film's atom first); contacts within 1.17 times their covalent radii and 0.7 Å of both atoms' shortest: Hf–Te 24.1 per nm² at 2.88–3.48 Å, Hf–Nb 13.0 per nm² at 2.94–3.54 Å", "structure": {"cell_A": [[-7.369, 0.0, 0.0], [1.842, -7.309, 0.0], [0.0, 0.0, 38.4]], "symbols": "Te Nb Te Nb Nb Nb Te Nb Te Te Nb Te Nb Nb Nb Te Nb Te Te Nb Te Nb Nb Nb Te Nb Te Te Nb Te Nb Nb Nb Te Nb Te Hf Hf Hf Hf Hf Hf Hf Hf Hf Hf Hf Hf Hf Hf Hf Hf Hf Hf Hf Hf Hf Hf Hf Hf Hf Hf Hf Hf Hf Hf", "substrate_atoms": 36, "positions_from_the_learned_potential_A": [[-0.0, -5.65, 7.14], [-0.0, -0.38, 7.84], [-5.53, -2.5, 7.9], [-5.53, -4.95, 9.26], [-0.0, -7.21, 9.78], [0.0, -2.21, 10.12], [0.0, -4.72, 11.42], [-5.53, -6.81, 11.92], [-5.53, -1.64, 12.2], [-5.53, -5.67, 14.46], [-5.53, -0.5, 14.74], [-0.01, -2.59, 15.19], [-0.02, -5.09, 16.51], [-3.68, -0.07, 16.91], [-5.59, -2.38, 17.34], [-5.55, -4.89, 18.78], [0.0, -6.99, 19.03], [0.06, -1.82, 19.49], [-3.68, -5.65, 7.14], [-3.69, -0.38, 7.84], [-1.84, -2.5, 7.9], [-1.84, -4.95, 9.26], [-3.68, -7.21, 9.78], [-3.68, -2.21, 10.12], [-3.68, -4.72, 11.42], [-1.84, -6.81, 11.92], [-1.84, -1.64, 12.2], [-1.84, -5.67, 14.46], [-1.84, -0.5, 14.74], [-3.68, -2.58, 15.27], [-3.66, -5.13, 16.52], [-0.0, -0.08, 16.9], [-1.77, -2.39, 17.37], [-1.82, -4.87, 18.84], [-3.68, -6.96, 19.06], [-3.73, -1.8, 19.38], [-4.65, -0.2, 31.26], [-5.28, -5.49, 30.98], [-2.96, -5.43, 29.01], [-5.38, -3.47, 28.61], [-4.95, -5.78, 26.51], [-1.86, -6.26, 26.17], [-5.13, -3.75, 23.99], [-3.82, -6.56, 23.77], [-1.69, -6.53, 21.48], [-3.84, -4.3, 21.27], [-0.97, -5.07, 31.26], [-3.44, -3.05, 30.98], [-1.11, -3.0, 29.01], [-3.54, -1.03, 28.61], [-3.11, -3.35, 26.51], [-0.02, -3.83, 26.17], [-3.3, -1.25, 24.09], [-1.99, -4.15, 23.68], [0.26, -4.11, 21.55], [-1.92, -1.88, 21.57], [-6.49, -2.64, 31.26], [-1.59, -0.61, 30.98], [-6.64, -0.56, 29.01], [0.14, -5.9, 28.61], [-1.26, -0.91, 26.51], [-5.54, -1.39, 26.17], [0.35, -6.15, 23.99], [-0.16, -1.75, 23.86], [-5.36, -1.61, 21.81], [-5.6, -6.73, 21.36]], "relaxed_positions_A": [[-0.0, -5.65, 7.14], [-0.0, -0.38, 7.84], [-5.53, -2.5, 7.9], [-5.53, -4.95, 9.26], [0.0, -7.21, 9.78], [0.0, -2.21, 10.12], [0.0, -4.72, 11.42], [-5.53, -6.81, 11.92], [-5.53, -1.64, 12.2], [-5.53, -5.67, 14.46], [-5.53, -0.5, 14.74], [-0.01, -2.61, 15.19], [0.05, -5.08, 16.54], [-3.69, -0.04, 16.94], [-5.7, -2.37, 17.4], [-5.54, -4.83, 18.9], [0.04, -6.97, 19.07], [0.07, -1.79, 19.6], [-3.68, -5.65, 7.14], [-3.69, -0.38, 7.84], [-1.84, -2.5, 7.9], [-1.84, -4.95, 9.26], [-3.68, -7.21, 9.78], [-3.68, -2.21, 10.12], [-3.68, -4.72, 11.42], [-1.84, -6.81, 11.92], [-1.84, -1.64, 12.2], [-1.84, -5.67, 14.46], [-1.84, -0.5, 14.74], [-3.68, -2.56, 15.4], [-3.73, -5.13, 16.54], [0.01, -0.08, 16.91], [-1.67, -2.36, 17.41], [-1.81, -4.86, 18.77], [-3.69, -6.92, 19.11], [-3.71, -1.75, 19.4], [-4.63, -0.03, 31.38], [-5.26, -5.32, 31.11], [-2.94, -5.27, 29.13], [-5.37, -3.3, 28.74], [-4.93, -5.62, 26.63], [-1.84, -6.1, 26.3], [-5.08, -3.57, 24.16], [-3.81, -6.39, 23.88], [-1.62, -6.36, 21.57], [-3.86, -4.24, 21.42], [-0.95, -4.9, 31.38], [-3.42, -2.88, 31.11], [-1.1, -2.83, 29.13], [-3.52, -0.86, 28.74], [-3.09, -3.18, 26.63], [-0.0, -3.66, 26.3], [-3.26, -1.08, 24.22], [-1.96, -3.99, 23.81], [0.38, -3.95, 21.74], [-1.94, -1.8, 21.68], [-6.48, -2.47, 31.38], [-1.58, -0.45, 31.11], [-6.62, -0.39, 29.13], [0.16, -5.74, 28.74], [-1.25, -0.74, 26.63], [-5.53, -1.22, 26.3], [0.39, -5.99, 24.12], [-0.13, -1.59, 23.96], [-5.28, -1.45, 21.91], [-5.61, -6.64, 21.44]], "largest_force_eV_per_A": 0.034}, "run_times": ["structure search with the learned potential PET-MAD and D3 (66 atoms): 100 s on 16 vCPUs (Intel Xeon).", "r²SCAN+rVV10 relaxation of a slab in our DFT code, 3 runs (30 to 66 atoms): 41 to 169 s each on 16 vCPUs (AMD EPYC, Intel Xeon).", "r²SCAN+rVV10 single point of a slab in our DFT code, 3 runs (30 to 66 atoms): 28 to 419 s each on 16 vCPUs (Intel Xeon)."]}